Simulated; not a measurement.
{"formula": "LaScCu2", "space_group": "P4/mmm", "property": "vacancy", "of": {"defect": "La vacancy", "charge": 0}, "method": {"name": "r²SCAN supercell, relaxed in a fixed cell", "program": "dft", "known_error": "In 25 pure metals the vacancy's energy was 0.3 eV from the measured one on average and up to 1.1 eV off; no alloy or metallic compound was checked, and of magnetic compounds only two oxides, whose O vacancies were 0.3 and 0.9 eV too high."}, "structure": {"cell": {"a": 3.37, "c": 7.096}, "sites": [["La", "1a", 0, 0, 0], ["Sc", "1b", 0, 0, 0.5], ["Cu", "2h", 0.5, 0.5, 0.3044]], "relaxed_in": "r²SCAN", "starting_structure": "a calculated one from the Alexandria database"}, "values": {"formation_energy_with_its_atom_put_in_its_element_eV": null, "element_as": null, "change_of_net_moment_muB": null}, "ground_state": {"method": "r²SCAN", "program": "dft", "energy_above_hull_meV_per_atom": 42, "magnetic_order": "none"}, "notes_on_the_results": {"notes": ["Its energy isn't settled. One La lies 7.1 Å away, about as far as the supercell reaches, yet its bond to one Cu, which is 5.5 Å from the defect, goes from 3.22 to 3.80 Å. So the distortion may be that of the defect and its copies together, and a lone one's may differ. In a supercell of 48 atoms that repeats every 10.4 Å, the calculation gave 0.89 eV for the vacancy, against double hcp La (space group P6_3/mmc). A lone vacancy's energy in this crystal may be very different, so nothing here counts as a value. A learned potential (PET-OMat) gave DFT its first guess."]}, "run_times": {"this_property": ["The learned potential PET-OMat, relaxations of a supercell with a vacancy (47 atoms, 1 defect position): 38 s on 16 vCPUs (AMD EPYC).", "r²SCAN relaxation in a fixed cell, 3 runs (3×3×3 k-mesh): from 69 s (48 atoms, 6 steps) to 1.8 min (47 atoms, 7 steps) on 16 vCPUs (Intel Xeon), summing to 4.7 min.", "r²SCAN single point, 7 runs: from 27 s (4 atoms, 2,160 k-points) to 4.5 min (47 atoms, 180 k-points) on 16 vCPUs (Intel Xeon), summing to 19 min.", "r²SCAN single point (4 atoms, 324 k-points): 15 s on 4 vCPUs (Intel Xeon).", "Together these used 6.6 vCPU-hours.", "Its runs, timed or not, include those on the perfect crystal, but not any shared ones behind its element's energy."]}}